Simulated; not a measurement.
{"formula": "Sc4Cu3Ga", "space_group": "R-3m", "property": "phonon-limited electrical resistivity", "method": {"name": "An attempt at harmonic phonons and their coupling to the electrons by linear response in r²SCAN, without spin–orbit coupling", "program": "dft", "known_error": "In our tests, several metals that have been made had an imaginary phonon in PBEsol, and of the 48 that didn't, three had one in r²SCAN."}, "structure": {"cell": {"a": 4.616, "c": 22.637}, "sites": [["Sc", "6c", 0, 0, 0.1223], ["Sc", "6c", 0, 0, 0.3726], ["Cu", "3a", 0, 0, 0], ["Cu", "6c", 0, 0, 0.2486], ["Ga", "3b", 0, 0, 0.5]], "relaxed_in": "r²SCAN", "starting_structure": "a calculated one from the Alexandria database"}, "values": {"resistivity_300K_microohm_cm": null}, "ground_state": {"method": "r²SCAN", "program": "dft", "energy_above_hull_meV_per_atom": 6, "magnetic_order": "none"}, "notes_on_the_results": {"notes": ["No value is given. In r²SCAN it has an imaginary harmonic phonon, of 5.1i meV at q = (0, 0.5, 1) in the reciprocal axes of the cell that is given. The crystal may distort, or be held by its atoms' own motion, or the functional may be wrong. In that phonon, Cu has 76% of the atoms' mean square displacement, Ga 13% and Sc 11%. That displacement is 100% in the plane of a and b. Of the mean square motion between Cu and its nearest neighbours (Sc), 16% is along the bonds and the rest across them."]}, "run_times": {"this_property": ["r²SCAN single point, 2 runs (8 atoms): 7 s (64 k-points) and 24 s (864 k-points) on 4 vCPUs (Intel Xeon).", "r²SCAN relaxation (8 atoms, 256 k-points, 2 steps): 12 s on 4 vCPUs (Intel Xeon).", "r²SCAN DFPT electron–phonon coupling with its ground state, Boltzmann resistivity and Eliashberg equations, stopped early after an imaginary phonon (8 atoms, 432 k-points, 16-point q-mesh): 4.6 min on 60 vCPUs (Intel Xeon).", "Together these used 4.7 vCPU-hours."]}}